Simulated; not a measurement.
{"formula": "CaLa2Cu", "space_group": "Cmcm", "property": "relaxed structure and formation energy", "method": {"name": "r²SCAN", "program": "our DFT code", "known_error": "On alloys and other crystals with few anions or none in our tests, it missed measured formation enthalpies by 0.05 eV per atom and volumes by 1.5% on average. Its competing phases and elements may have used any of our builds. Put on one zero, their energies agreed within 0.13 meV per atom in nine of ten, but about one magnetic run in fifty ended in another state."}, "notes": ["A learned potential took the relaxation's first steps, and DFT finished it. No distortion of lower symmetry was looked for, except any that an order of spins or orbitals brings, so the crystal may be unstable against one.", "The hull is built from a list of measured and predicted phases of these elements, in the same method. Most of those were relaxed by a learned potential and then loosely by DFT, which in a few left the potential's cell as it was.", "In our tests the cohesive energies of 22 transition metals missed by 0.4 eV per atom on average, and a compound carries its elements' errors in proportion.", "The states at the Fermi level are averaged over about 0.1 eV.", "The formation energy is relative to fcc Ca, double hcp La and fcc Cu.", "Our list of phases has no other structure of this formula, so none was compared."], "structure": {"cell": {"a": 5.06, "b": 12.254, "c": 8.078}, "sites": [["Ca", "4c", 0, 0.0453, 0.25], ["La", "8f", 0, 0.3477, 0.0346], ["Cu", "4c", 0, 0.7938, 0.25]], "relaxed_in": "r²SCAN", "before_relaxation": {"source": "a calculated one from the Alexandria database", "space_group": "Cmcm", "cell": {"a": 4.973, "b": 12.1, "c": 8.273}, "sites": [["Ca", "4c", 0, 0.0493, 0.25], ["La", "8f", 0, 0.3522, 0.0369], ["Cu", "4c", 0, 0.7889, 0.25]]}}, "values": {"formation_energy_eV_per_atom": -0.024, "energy_above_hull_meV_per_atom": 63, "cohesive_energy_eV_per_atom": 3.48, "band_gap_eV": 0.0, "states_at_fermi_level_per_eV_per_atom": 0.91, "unenhanced_sommerfeld_coefficient_mJ_per_K2_per_mol_of_atoms": 2.15, "density_g_per_cm3": 5.06, "volume_Å3_per_atom": 31.31, "magnetic_order": "none", "dimensions_of_bonding": 3, "is_polar": false, "nearest_neighbours_Å": {"La–Cu": 2.88, "Ca–Cu": 3.08}, "neighbours": {"Ca": "1 Cu at 3.08 Å and 8 La (4 at 3.66 and 4 at 3.91 Å)", "La": "3 Cu (1 at 2.88 and 2 at 3.14 Å), 4 La (1 at 3.48, 2 at 3.53 and 1 at 3.77 Å) and 4 Ca (2 at 3.66 and 2 at 3.91 Å)", "Cu": "6 La (2 at 2.88 and 4 at 3.14 Å) and 1 Ca at 3.08 Å"}, "lowest_mixture_of_other_formulas": [{"formula": "La2Cu", "space_group": "Pnma", "share_of_atoms": 0.75, "formation_energy_eV_per_atom": -0.115, "structure_is_by_analogy": true}, {"formula": "Ca", "share_of_atoms": 0.25}], "energy_above_that_mixture_meV_per_atom": 63}, "repeats": [{"of": "relaxation and ground state", "report": ["VASP relaxed CaLa₂Cu again in r²SCAN, from our DFT code's structure but with its own starting spins, with VASP's own PAW files and energies of the elements. Our DFT code's values are in brackets.", "It has space group Cmcm, with a = 5.019 Å (5.060 Å), b = 12.247 Å (12.254 Å), c = 8.179 Å (8.078 Å), and no atom shifted by more than 0.046 Å within the cell.", "Formation energy: −0.024 eV per atom (−0.024).", "Volume: 31.42 Å³ per atom (31.31).", "Gap: 0.00 eV (0.00)."], "run_times": {"this_calculation": ["The learned potential PET-OMat, finite-difference Hessian to precondition DFT's relaxation (8 atoms): 9 s on 4 vCPUs (AMD EPYC)."]}}], "notes_on_the_results": {"notes": ["No lower state came from starting with parallel or opposed spins."]}, "run_times": {"relaxation_and_ground_state": ["The learned potential PET-MAD, first guess at the structure, which DFT may not use (8 atoms): 13 s on 4 vCPUs (AMD EPYC).", "Our DFT code, r²SCAN single point, 12 runs (8 atoms): from 18 s (48 k-points, spin-polarised) to 72 s (120 k-points, spin-polarised, light settings) on 4 vCPUs, summing to 10 min.", "Our DFT code, r²SCAN single point, 4 runs (16 atoms, 60 k-points, spin-polarised, light settings): 16 to 29 s each on 16 vCPUs, summing to 91 s.", "Our DFT code, r²SCAN relaxation (8 atoms, 162 k-points, 8 steps): 25 s on 16 vCPUs (Intel Xeon).", "Our DFT code, r²SCAN single point with band energies (8 atoms, 192 k-points, bands at 168 k-points): 17 s on 16 vCPUs (Intel Xeon).", "Together these used 76 vCPU-minutes."]}}